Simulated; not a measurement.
{"formula": "NaBi2IrO6", "space_group": "P2_1/c", "property": "band gap", "method": {"name": "HSE06, without phonons or spin–orbit coupling", "program": "The DFT code (and the DFT code for the ground state's spin–orbit coupling)", "known_error": "In our one test on a magnet of a 4d or 5d metal HSE06's gap was about 2 eV wider than the measured one, and in 44 magnetic insulators of 3d metals it missed by 0.7 eV on average."}, "notes": ["Spin–orbit coupling, which is left out, may narrow or close this gap.", "In our tests on 266 insulators with bismuth, it took 0.45 eV off the gap in the median, and up to 1.7.", "HSE06's band edges were sought on its k-mesh, at points where the ground state's bands lie at or near their edges, and where its own levels pointed to a narrower gap. So a place that symmetry doesn't fix is usually taken from those bands, and is only rough.", "An atomic sphere holds only a third to three quarters of a 4d or 5d ion's spin.", "Coordinates of k are in the reciprocal axes of the conventional cell.", "The remaining notes are on the crystal's structure and ground state.", "The magnetic orders were compared without spin–orbit coupling, which is strong on Ir, and can change which is lowest.", "r²SCAN can choose the wrong magnetic order, or give one to a crystal that really has none."], "caution": "Some of these results are doubtful; see the notes after them.", "structure": {"cell": {"a": 5.5, "b": 6.154, "c": 9.792, "beta": 124.6}, "sites": [["Na", "2a", 0, 0, 0], ["Bi", "4e", 0.2214, 0.0676, 0.7227], ["Ir", "2d", 0.5, 0, 0.5], ["O", "4e", 0.1618, 0.1564, 0.4817], ["O", "4e", 0.2461, 0.7523, 0.416], ["O", "4e", 0.3933, 0.0758, 0.2734]], "relaxed_in": "r²SCAN", "starting_structure": "a calculated one from the Open Quantum Materials Database"}, "values": {"band_gap_eV": 1.42, "gap_type": "indirect", "valence_top_at": "near k = (0.28, 0.17, −0.21)", "conduction_bottom_at": "zone-boundary point k = (0, 0.5, 0)", "least_direct_gap_eV": 1.54, "least_direct_gap_at": "near k = (0.29, 0.15, −0.17)", "band_gap_with_spin_orbit_eV": null, "sizes_of_the_largest_moments_within_atomic_spheres_μB": {"Ir": 0.81, "O": 0.24}}, "ground_state": {"method": "r²SCAN", "program": "The DFT code, and the DFT code for spin–orbit coupling, in r²SCAN's locally collinear form", "energy_above_hull_meV_per_atom": 0, "band_gap_eV": 0.52, "band_gap_with_spin_orbit_eV": 0.43, "magnetic_order": "antiferromagnetic"}, "notes_on_the_results": {"notes": ["HSE06 can hold up moments and open a false gap in a compound of a 4d or 5d metal that is really a metal, as many ruthenates and molybdates are.", "HSE06 with spin–orbit coupling isn't set up here for magnets. The change that the coupling makes in r²SCAN would leave a gap of 1.31 eV, but what it does to this partly filled shell there needn't hold in HSE06.", "The remaining notes are on the crystal's structure and ground state.", "The two runs' gaps are 0.43 eV with the coupling and 0.54 eV without it. The gap with the coupling is given as it stands, so its difference from the ground state's own gap includes the change of PAW data. The spins' common axis was held where it started, and another may be lower in energy.", "With spin–orbit coupling, Ir's spin density can point many ways within each atom, and r²SCAN has no unique form for that. The run with it takes the locally collinear form, which follows the spin's direction at each point. The gap and Ir's spin can depend strongly on that choice, and on the code. The projected form, which is the DFT code's default and takes only the spin along one axis, tends to give narrower gaps, and the multicollinear form wider ones. None is known to be the most accurate."]}, "run_times": {"this_property": ["HSE06 single point with band energies (20 atoms, 36 k-points, bands at 10 k-points, spin-polarised): 1.8 min on 16 vCPUs (Intel Xeon)."]}}